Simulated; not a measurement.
{"formula": "Sr(AsF6)F", "space_group": "P-1", "property": "Seebeck coefficient against doping and temperature", "of": {"carriers": "holes"}, "method": {"name": "Boltzmann equation at a constant relaxation time, on r²SCAN's bands with spin–orbit coupling", "program": "The DFT code and BoltzTraP2 26.3.1", "known_error": "In our only tests with gaps over 1 eV in r²SCAN, on three oxides and TiCoSb, whose gaps reach 2.2 eV, it fell short of all 14 measured coefficients, typically by a third."}, "notes": ["BoltzTraP2 interpolated the bands from 220 k-points that symmetry leaves distinct, and misses further points near the edges by about 1 meV.", "Each mass is that of one parabolic band with as many holes and the same conductivity or Seebeck coefficient.", "While one sign of carrier conducts, the coefficient depends on how the relaxation time changes with energy, and not on its length. The second set of values has scattering in proportion to the density of states, which in doped crystals missed measurements by more, nearly always falling short, and sometimes had the wrong sign.", "Doping only moves the Fermi level in the static crystal's bands, which is crude at 10²¹ per cm³. Phonon drag and polarons are left out, and whether the crystal can be so doped or so heated isn't calculated.", "The remaining notes are on the crystal's structure and ground state.", "The gap of a halide in r²SCAN is typically 25 to 35% too narrow, by our tests."], "caution": "Some of these results are doubtful; see the notes after them.", "structure": {"cell": {"a": 4.654, "b": 7.202, "c": 7.759, "alpha": 104.43, "beta": 84.95, "gamma": 98.4}, "sites": [["Sr", "2i", 0.2399, 0.3203, 0.337], ["As", "2i", 0.3333, 0.1844, 0.8161], ["F", "2i", 0.1051, -0.0289, 0.8239], ["F", "2i", 0.1914, 0.1811, 0.6139], ["F", "2i", 0.0735, 0.3196, 0.9322], ["F", "2i", 0.2549, 0.6012, 0.5863], ["F", "2i", 0.433, 0.6076, 0.2], ["F", "2i", 0.5272, 0.8094, 0.9808], ["F", "2i", 0.4057, -0.0434, 0.2968]], "relaxed_in": "r²SCAN", "starting_structure": "a guess, made by putting other elements into another crystal's structure, and relaxing or resizing it with learned potentials"}, "values": {"net_doping_per_cm3": [1e+18, 1e+19, 1e+20, 1e+21], "seebeck_coefficient_microvolt_per_K": {"300 K": [704, 505, 305, 89], "600 K": [747, 548, 350, 150], "900 K": [791, 593, 395, 198]}, "seebeck_coefficient_with_scattering_by_density_of_states_microvolt_per_K": {"300 K": [721, 522, 321, 89], "600 K": [735, 537, 337, 127], "900 K": [767, 569, 370, 168]}, "seebeck_coefficient_by_axis_microvolt_per_K": {"best conducting": {"300 K": [704, 505, 305, 89], "600 K": [747, 548, 349, 149], "900 K": [791, 592, 394, 198]}, "second": {"300 K": [848, 650, 452, 261], "600 K": [908, 709, 510, 302], "900 K": [905, 706, 507, 304]}, "third": {"300 K": [885, 687, 488, 274], "600 K": [910, 712, 512, 303], "900 K": [910, 712, 513, 310]}}, "conductivity_over_relaxation_time_1e18_per_ohm_m_s": {"300 K": [0.0088, 0.088, 0.87, 7.7], "600 K": [0.0055, 0.055, 0.54, 4.5], "900 K": [0.0034, 0.034, 0.34, 2.9]}, "conductivity_over_relaxation_time_by_axis_1e18_per_ohm_m_s": {"best conducting": {"300 K": [0.026, 0.26, 2.6, 23], "600 K": [0.017, 0.16, 1.6, 14], "900 K": [0.01, 0.1, 1.0, 8.8]}, "second": {"300 K": [6.6e-06, 6.6e-05, 0.00068, 0.01], "600 K": [1.6e-05, 0.00016, 0.0016, 0.019], "900 K": [1.9e-05, 0.00019, 0.0019, 0.02]}, "third": {"300 K": [4e-06, 4e-05, 0.00042, 0.0072], "600 K": [1.1e-05, 0.00011, 0.0011, 0.013], "900 K": [1.3e-05, 0.00013, 0.0013, 0.014]}}, "fermi_level_below_the_valence_band_top_eV": {"300 K": [-0.18, -0.12, -0.05, 0.03], "600 K": [-0.39, -0.27, -0.15, -0.01], "900 K": [-0.62, -0.44, -0.26, -0.07]}, "conductivity_mass_in_electron_masses": {"300 K": [3.2, 3.2, 3.2, 3.7], "600 K": [5.1, 5.1, 5.2, 6.2], "900 K": [8.2, 8.3, 8.4, 9.6]}, "seebeck_mass_in_electron_masses": {"300 K": [5.1, 5.1, 4.9, 3.1], "600 K": [3.6, 3.6, 3.5, 3.0], "900 K": [3.3, 3.3, 3.3, 3.2]}, "highest_power_factor_over_relaxation_time_1e10_W_per_m_K2_s": {"300 K": 11, "600 K": 11, "900 K": 12}, "doping_at_that_power_factor_per_cm3": {"300 K": 3e+20, "600 K": 6e+20, "900 K": 1e+21}, "seebeck_coefficient_at_that_power_factor_microvolt_per_K": {"300 K": 194, "600 K": 200, "900 K": 198}, "gap_of_these_bands_eV": 5.5}, "ground_state": {"method": "r²SCAN", "program": "dft", "energy_above_hull_meV_per_atom": 0, "magnetic_order": "none"}, "notes_on_the_results": {"notes": ["The bands have a gap of 5.50 eV, against a gap of 5.50 eV without spin–orbit coupling.", "Within 0.3 eV of their top, the valence bands have maxima at the zone-boundary point k = (0, 0, 0.5) (one valley), at the zone-boundary point k = (0, 0, 0.5) (one valley, 0.11 eV lower) and at a point near k = (0.13, 0.17, −0.29) (2 valleys, 0.24 eV lower). Here k is in the reciprocal axes of the conventional cell. Valleys with a barrier of under 15 meV between them count as one.", "The values without an axis are for grains of all orientations side by side. In so low a symmetry the axes are the conductivity's principal ones, which are found anew at each doping and temperature. It can conduct under 5% as well along the second and along the third as it does at best, so the coefficient there is of little use.", "The highest power factor is sought among the dopings of 10¹⁷ to 10²¹ per cm³ that give the coefficient the carriers' own sign, and leave the Fermi level within 0.5 eV of the gap. At 900 K it is still rising at one of those limits.", "The remaining notes are on the crystal's structure and ground state.", "The crystal's relaxation moved far from the starting structure."]}, "run_times": {"this_property": ["r²SCAN+SOC single point with band energies, 2 runs (18 atoms, 45 k-points): 32 s (bands at 82 k-points) and 52 s (bands at 174 k-points) on 16 vCPUs (AMD EPYC).", "BoltzTraP2, band interpolation and Boltzmann transport (18 atoms, 10 bands, 220 irreducible k-points): 4 s on 4 vCPUs (AMD EPYC).", "BoltzTraP2, band interpolation and search for valleys (18 atoms, 10 bands, 220 irreducible k-points): 2 s on 4 vCPUs (AMD EPYC).", "Together these used 23 vCPU-minutes."]}}